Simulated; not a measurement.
{"series": "Wet etching by H₃PO₄, with 3 further water molecules: MO₂(OH)–NHMO₂OH", "what_changes": "the element M", "about": "These values are gathered from the members' own records, and the series may have further members that aren't given here. A pair of members is compared in the methods that have both. The methods disagree on it if two put it in opposite orders, each by more than any stated margin, and it's otherwise too close to tell if one is within that margin. Signs are counted likewise. A percentage is null where the mean size is within the margin. Agreement between methods doesn't show that they're right.", "quantities": [{"quantity": "the free-energy barrier at 25 °C, in kJ/mol, as the largest rise from the separate reactants, their complex or an intermediate", "methods_and_checks": ["Each cluster is a free molecule, whose name gives the bond that breaks after a dash, or as atoms 1 and 2 of its SMILES, and one step's rate isn't a film's etch rate. The functionals' values are def2-TZVPD single points by PySCF 2.15.1, in SMD water unless another continuum is named, on B3LYP-D4's structures, which a learned potential proposed, and with B3LYP-D4's vibrations. Any CCSD(T) is Psi4 1.11's DLPNO, with MP2's correction to the basis limit and ωB97M-V's solvation. The separate reactants are the cluster alone, and the etchant with its waters, each at 1 mol/L but for water, which is pure. Every method's barrier is along the path whose top is the lowest found by ωB97M-V, though it may start from a minimum beside that path, and every method's highest free energy is on that same path, which needn't be the lowest by the other methods. These calculations missed their check against measurements. ωB97M-V's barriers are 13 kJ/mol (17%) off on average for molecules in water, and order 49 of 53 clearly different pairs rightly, but its differences are about as far off as the measured ones are large. Against films' etch rates it's 27 kJ/mol (30%) off for Si, Ge and their compounds, and 44 (54%) too low for metals' oxides. It orders only 24 of 35 clear pairs of films rightly, and wrongly makes nitride faster than silica in dilute HF, and Ge slower than Si in H₂O₂.", "A metal starts with at most four neighbours here, fewer than it has in many solids, and so may react far more easily than its film. Its levels include its uptake of water, which is taken to be fast, so they aren't like for like with a nonmetal's. It can take up only the case's own few waters, which it shares with any second metal, so it may still have too few."], "members": [{"member": "MoO₂(OH)–NHMoO₂OH", "note": "Binding first. Its record lists a doubt.", "ωB97M-V": 21.0, "PBE0-D3(BJ)": 15.6, "r²SCAN-D4": 20.6, "LC-ωPBE-D3(BJ)": 23.1, "ωB97M-V in C-PCM": 33.5}, {"member": "WO₂(OH)–NHWO₂OH", "note": "Binding first. Its record lists a doubt.", "ωB97M-V": 32.2, "PBE0-D3(BJ)": 30.3, "r²SCAN-D4": 27.8, "LC-ωPBE-D3(BJ)": 34.7, "ωB97M-V in C-PCM": 37.5}], "agreement": {"margin": 4.0, "all methods": {"on_each_member's_sign": {"agree": 2, "disagree": 0}, "on_each_pair's_order": {"agree": 0, "disagree": 0, "too_close_to_tell": 1}}, "PBE0-D3(BJ) against ωB97M-V": {"on_each_member's_sign": {"agree": 2, "disagree": 0}, "on_each_pair's_order": {"agree": 1, "disagree": 0}, "mean_difference": -3.65, "mean_absolute_difference_as_percent_of_the_mean_size": 13.7, "mean_absolute_difference_in_changes_between_members_as_percent_of_their_mean_size": 31.2}, "r²SCAN-D4 against ωB97M-V": {"on_each_member's_sign": {"agree": 2, "disagree": 0}, "on_each_pair's_order": {"agree": 1, "disagree": 0}, "mean_difference": -2.4, "mean_absolute_difference_as_percent_of_the_mean_size": 9.0, "mean_absolute_difference_in_changes_between_members_as_percent_of_their_mean_size": 35.7}, "LC-ωPBE-D3(BJ) against ωB97M-V": {"on_each_member's_sign": {"agree": 2, "disagree": 0}, "on_each_pair's_order": {"agree": 1, "disagree": 0}, "mean_difference": 2.3, "mean_absolute_difference_as_percent_of_the_mean_size": 8.6, "mean_absolute_difference_in_changes_between_members_as_percent_of_their_mean_size": 3.6}, "ωB97M-V in C-PCM against ωB97M-V": {"on_each_member's_sign": {"agree": 2, "disagree": 0}, "on_each_pair's_order": {"agree": 0, "disagree": 0, "too_close_to_tell": 1}, "mean_difference": 8.9, "mean_absolute_difference_as_percent_of_the_mean_size": 33.5, "mean_absolute_difference_in_changes_between_members_as_percent_of_their_mean_size": 64.3}}}, {"quantity": "the path's highest free energy above the separate reactants at 25 °C, in kJ/mol", "methods_and_checks": ["Each cluster is a free molecule, whose name gives the bond that breaks after a dash, or as atoms 1 and 2 of its SMILES, and one step's rate isn't a film's etch rate. The functionals' values are def2-TZVPD single points by PySCF 2.15.1, in SMD water unless another continuum is named, on B3LYP-D4's structures, which a learned potential proposed, and with B3LYP-D4's vibrations. Any CCSD(T) is Psi4 1.11's DLPNO, with MP2's correction to the basis limit and ωB97M-V's solvation. The separate reactants are the cluster alone, and the etchant with its waters, each at 1 mol/L but for water, which is pure. Every method's barrier is along the path whose top is the lowest found by ωB97M-V, though it may start from a minimum beside that path, and every method's highest free energy is on that same path, which needn't be the lowest by the other methods. These calculations missed their check against measurements. ωB97M-V's barriers are 13 kJ/mol (17%) off on average for molecules in water, and order 49 of 53 clearly different pairs rightly, but its differences are about as far off as the measured ones are large. Against films' etch rates it's 27 kJ/mol (30%) off for Si, Ge and their compounds, and 44 (54%) too low for metals' oxides. It orders only 24 of 35 clear pairs of films rightly, and wrongly makes nitride faster than silica in dilute HF, and Ge slower than Si in H₂O₂.", "A metal starts with at most four neighbours here, fewer than it has in many solids, and so may react far more easily than its film. Its levels include its uptake of water, which is taken to be fast, so they aren't like for like with a nonmetal's. It can take up only the case's own few waters, which it shares with any second metal, so it may still have too few."], "members": [{"member": "MoO₂(OH)–NHMoO₂OH", "ωB97M-V": 1.4, "PBE0-D3(BJ)": -0.1, "r²SCAN-D4": -8.6, "LC-ωPBE-D3(BJ)": -9.7, "ωB97M-V in C-PCM": -5.2}, {"member": "WO₂(OH)–NHWO₂OH", "ωB97M-V": -19.6, "PBE0-D3(BJ)": -3.0, "r²SCAN-D4": -20.6, "LC-ωPBE-D3(BJ)": -30.1, "ωB97M-V in C-PCM": -48.8}], "agreement": {"margin": 4.0, "all methods": {"on_each_member's_sign": {"agree": 0, "disagree": 0, "too_close_to_tell": 2}, "on_each_pair's_order": {"agree": 0, "disagree": 0, "too_close_to_tell": 1}}, "PBE0-D3(BJ) against ωB97M-V": {"on_each_member's_sign": {"agree": 0, "disagree": 0, "too_close_to_tell": 2}, "on_each_pair's_order": {"agree": 0, "disagree": 0, "too_close_to_tell": 1}, "mean_difference": 7.55, "mean_absolute_difference_as_percent_of_the_mean_size": 86.2, "mean_absolute_difference_in_changes_between_members_as_percent_of_their_mean_size": 86.2}, "r²SCAN-D4 against ωB97M-V": {"on_each_member's_sign": {"agree": 1, "disagree": 0, "too_close_to_tell": 1}, "on_each_pair's_order": {"agree": 1, "disagree": 0}, "mean_difference": -5.5, "mean_absolute_difference_as_percent_of_the_mean_size": 52.4, "mean_absolute_difference_in_changes_between_members_as_percent_of_their_mean_size": 42.9}, "LC-ωPBE-D3(BJ) against ωB97M-V": {"on_each_member's_sign": {"agree": 1, "disagree": 0, "too_close_to_tell": 1}, "on_each_pair's_order": {"agree": 1, "disagree": 0}, "mean_difference": -10.8, "mean_absolute_difference_as_percent_of_the_mean_size": 102.9, "mean_absolute_difference_in_changes_between_members_as_percent_of_their_mean_size": 2.9}, "ωB97M-V in C-PCM against ωB97M-V": {"on_each_member's_sign": {"agree": 1, "disagree": 0, "too_close_to_tell": 1}, "on_each_pair's_order": {"agree": 1, "disagree": 0}, "mean_difference": -17.9, "mean_absolute_difference_as_percent_of_the_mean_size": 170.5, "mean_absolute_difference_in_changes_between_members_as_percent_of_their_mean_size": 107.6}}}, {"quantity": "the free energy of the whole reaction with the neutral reagent, between separate molecules with no explicit water at 25 °C, in kJ/mol", "methods_and_checks": ["Each cluster is a free molecule, whose name gives the bond that breaks after a dash, or as atoms 1 and 2 of its SMILES, and one step's rate isn't a film's etch rate. The functionals' values are def2-TZVPD single points by PySCF 2.15.1, in SMD water unless another continuum is named, on B3LYP-D4's structures, which a learned potential proposed, and with B3LYP-D4's vibrations. Any CCSD(T) is Psi4 1.11's DLPNO, with MP2's correction to the basis limit and ωB97M-V's solvation. The separate reactants are the cluster alone, and the etchant with its waters, each at 1 mol/L but for water, which is pure.", "Against eight measured equilibria, ωB97M-V's net reactions are 28 kJ/mol (109%) too favourable for the four in which HF replaces a borate's OH, and 6 (47%) off on average for the rest."], "members": [{"member": "MoO₂(OH)–NHMoO₂OH", "note": "The form of [NH2][Mo](=[O])(=[O])[OH] that is used has NH₃(Mo) and O(Mo) in place of the named form's NH₂(Mo) and OH(Mo), since none was found that is clearly lower by ωB97M-V.", "ωB97M-V": -55.5, "PBE0-D3(BJ)": -52.8, "r²SCAN-D4": -56.5, "LC-ωPBE-D3(BJ)": -61.0, "CCSD(T)": -65.5, "ωB97M-V in C-PCM": -45.8}, {"member": "WO₂(OH)–NHWO₂OH", "note": "The form of [NH2][W](=[O])(=[O])[OH] that is used has NH₃(W) and O(W) in place of the named form's NH₂(W) and OH(W), since none was found that is clearly lower by ωB97M-V.", "ωB97M-V": -37.6, "PBE0-D3(BJ)": -36.9, "r²SCAN-D4": -41.3, "LC-ωPBE-D3(BJ)": -42.0, "CCSD(T)": -47.1, "ωB97M-V in C-PCM": -30.3}], "agreement": {"margin": 4.0, "all methods": {"on_each_member's_sign": {"agree": 2, "disagree": 0}, "on_each_pair's_order": {"agree": 1, "disagree": 0}}, "PBE0-D3(BJ) against ωB97M-V": {"on_each_member's_sign": {"agree": 2, "disagree": 0}, "on_each_pair's_order": {"agree": 1, "disagree": 0}, "mean_difference": 1.7, "mean_absolute_difference_as_percent_of_the_mean_size": 3.7, "mean_absolute_difference_in_changes_between_members_as_percent_of_their_mean_size": 11.2}, "r²SCAN-D4 against ωB97M-V": {"on_each_member's_sign": {"agree": 2, "disagree": 0}, "on_each_pair's_order": {"agree": 1, "disagree": 0}, "mean_difference": -2.35, "mean_absolute_difference_as_percent_of_the_mean_size": 5.0, "mean_absolute_difference_in_changes_between_members_as_percent_of_their_mean_size": 15.1}, "LC-ωPBE-D3(BJ) against ωB97M-V": {"on_each_member's_sign": {"agree": 2, "disagree": 0}, "on_each_pair's_order": {"agree": 1, "disagree": 0}, "mean_difference": -4.95, "mean_absolute_difference_as_percent_of_the_mean_size": 10.6, "mean_absolute_difference_in_changes_between_members_as_percent_of_their_mean_size": 6.1}, "CCSD(T) against ωB97M-V": {"on_each_member's_sign": {"agree": 2, "disagree": 0}, "on_each_pair's_order": {"agree": 1, "disagree": 0}, "mean_difference": -9.75, "mean_absolute_difference_as_percent_of_the_mean_size": 20.9, "mean_absolute_difference_in_changes_between_members_as_percent_of_their_mean_size": 2.8}, "ωB97M-V in C-PCM against ωB97M-V": {"on_each_member's_sign": {"agree": 2, "disagree": 0}, "on_each_pair's_order": {"agree": 1, "disagree": 0}, "mean_difference": 8.5, "mean_absolute_difference_as_percent_of_the_mean_size": 18.3, "mean_absolute_difference_in_changes_between_members_as_percent_of_their_mean_size": 13.4}}}]}